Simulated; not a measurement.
{"formula": "Sc3MnAl3Sn2", "space_group": "P-62m", "property": "Bader charges", "method": {"name": "r²SCAN, with Bader's analysis of the density", "program": "our DFT code", "known_error": "In our tests on over 100 crystals, our DFT code's and VASP's mean charges of an element differed by 0.01 e in the median, and by about 0.3 e at most, in perchlorates, where our DFT code's match a calculation with all the electrons."}, "notes": ["A Bader charge is not an oxidation state: in a salt it's usually smaller, and in an alloy it also counts how the atoms share the space.", "Our own script averages the atoms' charges, and gives any maximum of the density on a bond between two like atoms of a non-metal or metalloid to those atoms.", "Electrons between the atoms, as in an electride, count as an atom's unless the density has a maximum there.", "The values leave out spin–orbit coupling.", "The remaining notes are on the crystal's structure and ground state.", "r²SCAN can give a metal moments that are too large, or that the real one lacks, and can choose the wrong order."], "values": {"mean_charges_e": {"Sc": 1.46, "Mn": -1.7, "Al": 0.55, "Sn": -2.16}, "mean_basin_volumes_Å3": {"Sc": 12.5, "Mn": 23.9, "Al": 15.1, "Sn": 35.0}}, "structure": {"cell": {"a": 7.024, "c": 4.132}, "sites": [["Sc", "3f", 0.3987, 0, 0], ["Mn", "1a", 0, 0, 0], ["Al", "3g", 0.7725, 0, 0.5], ["Sn", "2d", "1/3", "2/3", 0.5]], "relaxed_in": "r²SCAN", "starting_structure": "a calculated one from the Alexandria database"}, "ground_state": {"method": "r²SCAN", "program": "our DFT code", "energy_above_hull_meV_per_atom": 59, "magnetic_order": "antiferromagnetic"}, "run_times": {"this_property": ["Our DFT code, r²SCAN single point with Bader charges (18 atoms, 294 k-points, spin-polarised): 29 s on 16 vCPUs (AMD EPYC)."]}}